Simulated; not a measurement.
{"formula": "Sr6Fe5O15", "space_group": "P1", "property": "surface energy and band edges", "of": {"face": "(0 1 0)", "terminations": ["half a plane of O, with Sr at 0.23 Å beneath it as cut", "half a plane of O, with O at 0.63 Å beneath it as cut"]}, "method": {"name": "r²SCAN+U (U = 2.5 eV on Fe) on a slab", "program": "dft"}, "notes": ["The cut leaves half of one plane on each side, and a face that ends in a whole plane can have very different values.", "The slab's two sides differ, so its energy and stress are their means, and any pair of numbers is in the order of the terminations.", "With a U, the d or f electrons at a face may have several states, and no other was sought.", "The slab is bare and stoichiometric. A learned potential (PET-OMat) chose its cut.", "The remaining notes are on the crystal's structure and ground state.", "In our tests on oxides, the gap in r²SCAN with a U missed measured ones by 0.5 eV on average, and was about as often too wide as too narrow.", "r²SCAN+U can choose the wrong magnetic order, or give one to a crystal that really has none.", "With a U, an order of the d orbitals can distort a crystal far more than it really does."], "caution": "Some of these results are doubtful; see the notes after them.", "values": {"mean_surface_energy_J_per_m2": null, "ionisation_energy_eV": null, "electron_affinity_eV": null}, "structure": {"cell": {"a": 7.008, "b": 7.026, "c": 7.058, "alpha": 87.22, "beta": 86.62, "gamma": 87.08}, "sites": [["Sr", "1a", 0, 0, 0], ["Sr", "1a", 0.1242, 0.5338, 0.8096], ["Sr", "1a", 0.2847, 0.3547, 0.3556], ["Sr", "1a", 0.4597, 0.8497, 0.1742], ["Sr", "1a", 0.6401, 0.7094, 0.6351], ["Sr", "1a", 0.8247, 0.1796, 0.4984], ["Fe", "1a", 0.0437, 0.7521, 0.4067], ["Fe", "1a", 0.2386, 0.9519, 0.5923], ["Fe", "1a", 0.4385, 0.1537, 0.7956], ["Fe", "1a", 0.6428, 0.361, 0.9936], ["Fe", "1a", 0.8445, 0.5603, 0.1982], ["O", "1a", 0.1006, 0.6398, 0.1453], ["O", "1a", 0.1438, 0.0167, 0.3359], ["O", "1a", 0.183, 0.203, 0.7189], ["O", "1a", 0.3071, 0.6959, 0.4956], ["O", "1a", 0.3599, 0.8974, 0.8477], ["O", "1a", 0.3915, 0.2174, 0.0446], ["O", "1a", 0.4941, 0.0746, 0.5397], ["O", "1a", 0.4961, 0.4011, 0.7439], ["O", "1a", 0.5924, 0.4904, 0.2489], ["O", "1a", 0.6911, 0.1109, 0.8583], ["O", "1a", 0.7659, 0.6006, 0.9295], ["O", "1a", 0.789, 0.8125, 0.2848], ["O", "1a", 0.8932, 0.3068, 0.1333], ["O", "1a", 0.9439, 0.5016, 0.4873], ["O", "1a", 0.9796, 0.8632, 0.6603]], "relaxed_in": "r²SCAN+U (U = 2.5 eV on Fe)", "starting_structure": "a guess, made by putting other elements into another crystal's structure, and relaxing or resizing it with learned potentials", "slab": {"atoms": 78, "thickness_A": 21.0, "surface_cell": {"a": 7.01, "b": 7.06, "gamma": 93.4}}}, "ground_state": {"method": "r²SCAN+U", "program": "dft", "energy_above_hull_meV_per_atom": 94, "magnetic_order": "ferrimagnetic", "kind_of_order_is_decided_in_this_method": false}, "notes_on_the_results": {"notes": ["Those differ slightly, which adds to the error of any difference between the runs, and can by itself fail a check.", "As cut, the slab has an electric field inside, from a polar cut or from charge that passes between its sides, and it wasn't relaxed. Another termination of this face needn't have one. Such a field tilts a slab's levels, and makes its energy depend on its thickness. So its figures are unreliable, and none is given as a value.", "The cut breaks 18.2 Sr–O (2.45 to 3.14 Å) and 6.1 Fe–O (1.87 to 1.95 Å) bonds per nm², besides 2.0 Sr–O (3.24 Å) contacts, for the two new faces together.", "The remaining notes are on the crystal's structure and ground state.", "The crystal's relaxation began in space group R32 with 26 atoms in the primitive cell, and didn't keep that symmetry.", "The magnetic order is undecided, since the states that were compared may fill their orbitals differently."], "on_the_method": {"known_error": "None applies, since it gives no value."}}, "run_times": {"this_property": ["The learned potential PET-OMat, first guess at the structure, which DFT may not use (26 atoms): 11 s on 4 vCPUs (Intel Xeon).", "The learned potential PET-OMat, screening and relaxations of candidate slabs, 6 runs: from 85 s (at most 96 atoms, 1 face) to 6.7 min (at most 96 atoms, 12 faces) on 16 vCPUs (AMD EPYC), summing to 17 min.", "r²SCAN+U single point, 22 runs (spin-polarised): from 32 s (26 atoms, 80 k-points) to 37 min (104 atoms, 48 k-points, cell with vacuum) on 16 vCPUs, summing to 2.6 h.", "r²SCAN+U single point, with its SCF unconverged, 3 runs (78 atoms, 64 k-points, spin-polarised, cell with vacuum): 71 min to 2.1 h each on 32 vCPUs, summing to 5.0 h.", "r²SCAN+U single point, with its SCF unconverged, 4 runs (78 atoms, 16 k-points, spin-polarised, cell with vacuum): 65 to 92 min each on 16 vCPUs, summing to 4.9 h.", "r²SCAN+U single point, out of memory, 5 runs (78 atoms, spin-polarised, cell with vacuum): from 3 s (16 k-points) to 31 s (64 k-points) on 32 vCPUs, summing to 79 s.", "r²SCAN+U single point, 4 runs (78 atoms, spin-polarised, cell with vacuum): from 66 min (64 k-points) to 4.1 h (16 k-points) on 32 vCPUs (Intel Xeon), summing to 9.5 h.", "r²SCAN+U single point (78 atoms, 16 k-points, spin-polarised, cell with vacuum): 47 min on 16 vCPUs (AMD EPYC).", "r²SCAN+U relaxation in a fixed cell, 5 runs (spin-polarised): from 77 s (26 atoms, 80 k-points, 7 steps) to 23 min (78 atoms, 36 k-points, cell with vacuum, 14 steps) on 16 vCPUs, summing to 47 min.", "r²SCAN+U single point with band energies, 3 runs (spin-polarised): from 18 s (26 atoms, 3×3×3 k-mesh, bands at 1 k-point) to 13 min (78 atoms, 64 k-points, bands at 20 k-points, cell with vacuum) on 16 vCPUs (AMD EPYC), summing to 14 min.", "HSE06 single point with band energies (26 atoms, 3×3×3 k-mesh, bands at 4 k-points, spin-polarised): 2.1 min on 16 vCPUs (AMD EPYC).", "HSE06 single point, with its SCF unconverged (52 atoms, 9 k-points, spin-polarised, cell with vacuum): 6.1 min on 16 vCPUs (AMD EPYC).", "HSE06 single point (52 atoms, 9 k-points, spin-polarised, cell with vacuum): 5.1 h on 16 vCPUs (Intel Xeon).", "Together these used 699 vCPU-hours.", "These runs were for 9 cuts of its faces together."]}}